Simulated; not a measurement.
{"formula": "Cr2N", "space_group": "C2/m", "property": "relaxed structure and ground state", "method": {"name": "B3LYP", "program": "dft", "in_general": "The crystal is relaxed with density functional theory in a plane-wave PAW code, using B3LYP, a hybrid functional that was fitted to molecules, with a fifth of exact exchange, with spin. DFT starts from a learned potential's guess (PET-MAD or PET-OMat) where that lies near the starting structure, and from the starting structure too where the guess goes far. A few collinear magnetic orders are tried wherever a moment survives, and the relaxation keeps the starting symmetry unless such an order lowers it. All this is at 0 K, for perfectly ordered crystals, without zero-point energy, spin–orbit coupling, a Hubbard U or long-range dispersion forces. Here r²SCAN relaxes each crystal first and searches its magnetic orders. B3LYP then relaxes it again on a coarser k-mesh, and its energy is corrected to the usual mesh by the change that r²SCAN shows between the two. In HSE06, where we tested it, that leaves an error of about 2 meV per atom in an insulator, and up to 20 in a metal. Where both functionals give a crystal no moments and a gap of over 0.15 eV, and r²SCAN shows that the coarser mesh displaces its structure, that is corrected in the same way."}, "notes": ["B3LYP began from r²SCAN's result, and ran on a coarser k-mesh. Its energy is corrected to the usual mesh by the change that r²SCAN shows between the two, which in a metal leaves it uncertain by 5 to 20 meV per atom."], "caution": "Some of these results are doubtful; see the notes after them.", "values": {"volume_Å3_per_atom": 11.05, "density_g_per_cm3": 5.91, "formation_energy_eV_per_atom": -0.258, "band_gap_eV": 0.0, "magnetic_order": "antiferromagnetic", "net_spin_moment_μB_per_formula_unit": 0.0, "largest_atomic_spin_moment_μB": 2.48}, "structure": {"cell": {"a": 5.033, "b": 8.59, "c": 4.603, "beta": 91.2}, "sites": [["Cr", "4i", 0.3217, 0, 0.2688], ["Cr", "8j", 0.176, 0.1669, 0.7621], ["N", "2a", 0, 0, 0], ["N", "4h", 0, 0.3303, 0.5]], "relaxed_in": "B3LYP", "starting_structure": "a measured one from the Crystallography Open Database", "before_relaxation": {"space_group": "P-31m", "cell": {"a": 4.811, "c": 4.477}, "sites": [["Cr", "6k", 0.333, 0, 0.2491], ["N", "1a", 0, 0, 0], ["N", "2d", "1/3", "2/3", 0.5]]}}, "measured": ["Measured at an unlisted temperature, in space group P-31m: a = 4.811 Å and c = 4.477 Å (Cabana et al., Inorganic Chemistry, 2004; COD 4311894). The relaxed volume is 10.8% larger. The relaxed crystal is less symmetric than the measured one: its cell's shape differs by strains of up to 1.6%, and its atoms are displaced by up to 0.10 Å."], "notes_on_the_results": {"notes": ["Relaxed Cr₂N: space group C2/m, 9 atoms in the primitive cell, 11.05 Å³ per atom, 5.91 g/cm³", "The crystal began in space group P-31m with 9 atoms in the primitive cell, and lost some of that symmetry.", "Neighbours: Cr1 has 3 N (2 at 2.01 and 1 at 2.02 Å) and 11 Cr at 2.75 to 2.91 Å. Cr2 has 3 N (1 at 2.02, 1 at 2.04 and 1 at 2.05 Å) and 12 Cr at 2.71 to 2.96 Å. N1 has 6 Cr at 2.02 Å [NCr₆ octahedron]. N2 has 6 Cr (2 at 2.01, 2 at 2.04 and 2 at 2.05 Å) [NCr₆ octahedron, angles 87 to 93°].", "Formation energy: −0.258 eV per atom, from antiferromagnetic bcc Cr (space group Im-3m) and N₂ molecules.", "Magnetism: antiferromagnetic, with no net moment. Spins are opposed in all of the Cr2–Cr2 pairs at 2.71 Å and in none of the Cr1–Cr1 pairs at 2.75 Å. The spins form alternating (010) layers, 1.4 Å apart. The pairs that N bridges at over 140° are Cr–N–Cr at 4.04 Å (176 to 180°) and 4.10 Å (179°), all parallel. The moments within atomic spheres, whose radii are about 0.4 of each atom's shortest bond and so grow with it, are Cr2 ±2.48, Cr1 ±2.18, N1 ±0.19, N2 ±0.12 μB. r²SCAN searched the magnetic orders from 29 collinear starts. B3LYP ran two states with opposed spins, and at least the lowest was then relaxed in it, as were parallel spins. In B3LYP it lies 537 meV per Cr below them, give or take 30 on these k-meshes. In r²SCAN itself, the best order with opposed spins lies 217 meV per Cr below parallel spins.", "r²SCAN had relaxed the crystal to 10.27 Å³ per atom.", "Band gap (B3LYP): none, so it is a metal. The run keeps the crystal's symmetry, so it would miss a gap that needs orbitals or charges to order."]}, "run_times": {"this_calculation": ["r²SCAN single point, 8 runs (9 atoms): from 9 s (150 k-points, spin-polarised) to 37 s (8×8×8 k-mesh, spin-polarised, light settings) on 4 vCPUs, summing to 3.1 min.", "r²SCAN single point, 30 runs (spin-polarised): from 4 s (18 atoms, 256 k-points, light settings) to 38 s (9 atoms, 8×8×8 k-mesh, light settings) on 16 vCPUs, summing to 5.9 min.", "r²SCAN relaxation, 9 runs (spin-polarised): from 6 s (9 atoms, 8×8×8 k-mesh, 6 steps) to 43 s (18 atoms, 320 k-points, 8 steps) on 16 vCPUs, summing to 2.7 min.", "r²SCAN single point, 2 runs (9 atoms, 8×8×8 k-mesh, spin-polarised, light settings): 96 s to 1.8 min each on 16 vCPUs (AMD EPYC).", "r²SCAN single point (9 atoms, 8×8×8 k-mesh, spin-polarised, light settings): 1.9 min on 4 vCPUs (Intel Xeon).", "B3LYP single point, 8 runs (spin-polarised): from 5.5 min (9 atoms, 192 k-points) to 66 min (18 atoms, 96 k-points) on 16 vCPUs, summing to 3.1 h.", "PBEsol+U single point, 16 runs (spin-polarised): from 6 s (9 atoms, 36 k-points) to 34 s (18 atoms, 18 k-points) on 4 vCPUs, summing to 4.3 min.", "PBEsol+U search for the lowest filling of the orbitals, 4 runs (spin-polarised, light settings): from 8 s to 27 s (both of those: 18 atoms, 18 k-points) on 4 vCPUs (AMD EPYC), summing to 88 s.", "B3LYP relaxation, 3 runs (18 atoms, 96 k-points, spin-polarised): from 44 min (6 steps) to 95 min (11 steps) on 16 vCPUs (AMD EPYC), summing to 3.7 h.", "Together these used 113 vCPU-hours."]}}